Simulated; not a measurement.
{"formula": "La2PN", "space_group": "P2/c", "property": "spin–orbit splittings at the band edges", "method": {"name": "r²SCAN with spin–orbit coupling", "program": "dft", "known_error": "In our tests on 11 semiconductors with no atom heavier than tellurium, r²SCAN's split-off energies were typically 5% under the measured ones (in Carrier and Wei, arXiv:cond-mat/0403409), while its gaps are usually too narrow, and its spin splittings have had only one test against measurement (Sakano et al., arXiv:1205.3005)."}, "notes": ["The bands, and so the gap, were made self-consistent with spin–orbit coupling, with no atom moved.", "The crystal has an inversion, which with time reversal keeps every level twofold, so no band's spins are split.", "Coordinates of k are in the reciprocal axes of the conventional cell."], "structure": {"cell": {"a": 5.98, "b": 5.947, "c": 12.394, "beta": 116.85}, "sites": [["La", "4g", 0.0976, 0.2243, 0.1046], ["La", "4g", 0.3191, 0.2343, 0.8548], ["P", "4g", 0.3831, 0.2648, 0.3752], ["N", "4g", 0.0502, 0.1707, 0.6233]], "relaxed_in": "r²SCAN", "starting_structure": "a calculated one from the Alexandria database"}, "values": {"r²SCAN_gap_without_the_coupling_eV": 0.64, "r²SCAN_gap_with_the_coupling_eV": 0.63, "valence_top_at": "near k = (0, 0.04, 0)", "conduction_bottom_at": "near k = (0, 0.15, 0)", "valence_spin_splitting_meV": 0, "valence_spin_splitting_coefficient_α_eV_Å": 0, "conduction_spin_splitting_meV": 0, "conduction_spin_splitting_coefficient_α_eV_Å": 0}, "ground_state": {"method": "r²SCAN", "program": "dft", "energy_above_hull_meV_per_atom": 100, "magnetic_order": "none"}, "notes_on_the_results": {"notes": ["Without the coupling, neither edge is a threefold level that lies clear of the other bands, so no split-off energy is given.", "The remaining notes are on the crystal's structure and ground state.", "At its size, the gap in r²SCAN is typically 20 to 40% too narrow, by our tests, and can be under half the real one."]}, "run_times": {"this_property": ["r²SCAN+SOC single point with band energies (16 atoms, 48 k-points, with a search for the band edges over many further k-points): 26 s on 16 vCPUs (AMD EPYC)."]}}